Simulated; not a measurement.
{"formula": "Ru3Al2B2", "space_group": "Cmmm", "property": "electron–phonon coupling and superconductivity", "method": {"name": "Harmonic phonons and their coupling to the electrons by linear response in r²SCAN, without spin–orbit coupling, and then the isotropic Eliashberg equations, with an assumed μ* of 0.13, the conventional value (arXiv:cond-mat/9604124), which we take at the phonons' root mean square energy", "program": "dft", "known_error": "In our tests on 39 superconductors it gave 0.3 to 5.5 times the measured transition temperature, and typically 1.3 times, on 20 its λ was typically 1.5 times the value inferred from experiment, and a few metals that hardly superconduct, or don't, got transitions of up to 12 K."}, "notes": ["The mesh of phonons stands for a supercell 12 Å wide. The electrons' smearing of 0.4 eV, with which the phonons were calculated, can hide a weak charge-density wave. For the sums over the Fermi surface, the phonons and their coupling were interpolated onto a much denser mesh.", "With an eighth of the points on the mesh for the Fermi surface, λ comes out within 1%, and the transition within 0.1 K. The full mesh's density of states is within 3% of the converged one. The phonons' own mesh wasn't refined. At q = (0, 1, 0), q = (0, 1, 0.5), q = (0.5, 0.5, 0) and q = (0.5, 0.5, 0.5) in the reciprocal axes of the cell that is given, where a distortion would double the primitive cell, the phonons are merely interpolated, so an instability there could be missed.", "Our own script gets the gap at 0 K, which is Δ and not 2Δ, from the isotropic transition by Mitrović's fit, the coherence length from that gap, and the penetration depth from λ and the plasma energy, as means over directions for a crystal without defects."], "caution": "Some of these results are doubtful; see the notes after them.", "values": {"electron_phonon_coupling_lambda": 0.98, "lambda_by_the_element_that_moves": {"Ru": 0.84, "Al": 0.06, "B": 0.08}, "three_lowest_branches_share_of_lambda_percent": 71, "most_strongly_coupled_share_of_the_zone_that_gives_half_of_lambda_percent": 35, "superconducting_temperature_K": 9.2, "superconducting_temperature_at_other_mu_star_K": {"0.10": 11, "0.16": 7.5}, "superconducting_temperature_anisotropic_K": 12, "superconducting_temperature_by_mcmillans_formula_K": 9.7, "superconducting_temperature_by_allen_and_dynes_formula_K": 10, "superconducting_gap_meV": 1.5, "gap_spread_percent": 120, "london_penetration_depth_nm": 69, "coherence_length_nm": 31, "sommerfeld_coefficient_with_phonon_enhancement_mJ_per_K2_per_mol_of_formula_units": 12, "states_of_both_spins_at_fermi_level_per_eV_per_atom": 0.36, "plasma_energy_eV": 4.0, "root_mean_square_fermi_speed_1e6_m_per_s": 0.44, "coupling_weighted_logarithmic_mean_phonon_energy_meV": 15, "coupling_weighted_root_mean_square_phonon_energy_meV": 23, "lambda_times_mean_square_phonon_energy_meV2": 510, "phonon_energy_below_which_half_of_lambda_lies_meV": 14, "highest_phonon_energy_meV": 100}, "structure": {"cell": {"a": 3.022, "b": 17.645, "c": 2.921}, "sites": [["Ru", "2a", 0, 0, 0], ["Ru", "4i", 0, 0.1749, 0], ["Al", "4j", 0, 0.4211, 0.5], ["B", "4j", 0, 0.2779, 0.5]], "relaxed_in": "r²SCAN", "starting_structure": "a calculated one from the Materials Project"}, "ground_state": {"method": "r²SCAN", "program": "dft", "energy_above_hull_meV_per_atom": 81, "magnetic_order": "none"}, "notes_on_the_results": {"notes": ["The anisotropic transition temperature is from equations that let the gap vary over the Fermi surface, and follow the density of states away from the Fermi level. At a quarter of that temperature, the middle 90% of the states at the Fermi level have gaps of 0.52 to 2.50 meV, a spread of 117% of their mean.", "A run warned that the anisotropic equations gave gaps of both signs. An assumed μ* can then stand for too little repulsion, so their transition temperature may be too high."]}, "run_times": {"this_property": ["r²SCAN single point, 2 runs (7 atoms): 5 s (120 k-points) and 10 s (1,152 k-points) on 4 vCPUs (AMD EPYC).", "r²SCAN relaxation (7 atoms, 528 k-points, 4 steps): 7 s on 16 vCPUs (AMD EPYC).", "r²SCAN DFPT electron–phonon coupling with its ground state, Boltzmann resistivity and Eliashberg equations (7 atoms, 540 k-points, 20-point q-mesh, 10,240-point fine k- and q-mesh): 18 min on 60 vCPUs (Intel Xeon).", "Together these used 18 vCPU-hours."]}}